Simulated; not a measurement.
{"material": "amorphous Ge₃₁Sb₁₄Se₅₅", "nominal_atomic_percent": {"Ge": 31.0, "Sb": 14.0, "Se": 55.0}, "how_its_cells_were_made": "A learned potential (a NEP) cooled 6 melts of about 100 atoms (starting temperature 1200 K) at 0.7 K/ps, under 0.3 GPa, and another, PET-MAD, annealed them. VASP, in r²SCAN+rVV10 without spin, then relaxed each glass's atoms and volume at 0 K. The melts were cooled under a load, which was chosen to bring six trial glasses near their measured densities. So fast a quench leaves more disorder than a real glass has, and the composition may really crystallise or unmix.", "cell": "Number 1 of 6. One cell's values scatter about the glass's.", "atoms_in_the_cell": {"Ge": 31, "Sb": 14, "Se": 55}, "structure": {"method": "A learned potential's quench, last relaxed in r²SCAN+rVV10 by our DFT code.", "cubic_cell_side_angstrom": 14.17, "positions_angstrom": {"Ge": [[9.92, 2.02, 6.02], [12.67, 9.41, 14.06], [9.01, 10.27, 9.05], [9.8, 10.97, 12.61], [8.35, 13.81, 8.63], [13.81, 0.71, 10.77], [14.1, 6.02, 4.49], [6.24, 6.31, 0.79], [10.46, 0.83, 9.29], [12.23, 5.15, 7.37], [10.83, 11.09, 2.27], [2.37, 0.85, 9.72], [13.52, 3.98, 14.02], [1.41, 6.85, 1.96], [4.21, 9.72, 0.67], [4.6, 12.2, 3.85], [6.14, 4.16, 3.57], [1.86, 11.26, 9.48], [13.23, 10.08, 7.74], [13.6, 4.86, 10.45], [9.26, 1.75, 2.54], [12.52, 13.04, 13.43], [10.73, 10.21, 4.78], [12.45, 2.73, 3.07], [10.98, 4.5, 10.58], [5.93, 5.58, 6.58], [7.39, 12.69, 1.69], [7.9, 2.7, 0.33], [11.86, 8.21, 10.43], [2.78, 7.81, 9.51], [10.91, 12.68, 6.28]], "Sb": [[0.22, 3.39, 4.74], [6.91, 2.89, 10.33], [1.59, 0.78, 1.81], [2.54, 3.32, 3.0], [2.54, 13.46, 6.51], [3.44, 5.02, 11.37], [9.62, 5.74, 12.58], [7.9, 7.74, 3.77], [10.57, 3.37, 13.85], [1.42, 10.49, 12.04], [6.07, 6.37, 11.25], [5.66, 9.55, 7.63], [5.55, 14.03, 13.36], [1.28, 11.22, 3.29]], "Se": [[4.94, 6.5, 2.68], [2.12, 6.89, 4.21], [10.71, 6.32, 8.9], [2.82, 5.57, 8.86], [11.24, 0.9, 4.03], [5.02, 8.64, 10.09], [12.26, 10.92, 12.0], [11.03, 11.39, 8.51], [4.67, 3.89, 5.62], [5.69, 8.01, 13.42], [4.24, 2.59, 10.84], [3.69, 12.79, 9.05], [1.8, 8.82, 0.75], [13.34, 1.68, 1.05], [11.97, 6.96, 12.59], [9.41, 8.9, 11.0], [6.84, 11.36, 3.56], [9.7, 13.14, 1.51], [3.32, 10.6, 4.99], [11.1, 4.28, 5.53], [0.64, 13.54, 12.63], [7.56, 11.92, 9.93], [1.51, 7.88, 11.45], [3.39, 12.31, 1.79], [6.63, 11.72, 13.85], [8.12, 8.82, 7.4], [7.85, 5.46, 5.08], [9.6, 3.06, 9.07], [8.48, 13.13, 6.4], [6.86, 5.26, 8.71], [10.65, 4.15, 2.23], [6.41, 1.04, 8.63], [11.95, 0.54, 7.5], [4.83, 7.65, 6.12], [13.22, 6.75, 2.36], [0.73, 13.8, 4.02], [6.07, 4.35, 13.59], [10.17, 9.45, 0.53], [7.79, 2.0, 4.38], [13.52, 3.49, 8.4], [4.68, 14.16, 5.16], [2.0, 4.74, 0.84], [7.77, 1.05, 12.58], [11.33, 0.59, 11.47], [6.09, 0.54, 1.69], [2.17, 9.43, 7.9], [2.3, 1.68, 7.45], [0.31, 3.0, 11.91], [13.22, 10.3, 5.21], [3.83, 10.93, 12.64], [8.48, 6.51, 1.55], [13.4, 7.02, 6.52], [13.09, 11.65, 1.44], [0.01, 12.33, 8.49], [10.47, 7.84, 4.21]]}}, "density": {"method": "The volume that VASP's r²SCAN+rVV10 gave after the learned potential's quench.", "known_error": "It was about 4% under the measured density in 32 chalcogenide glasses and films.", "g_per_cm3": 4.84}, "thermal_conductivity": {"method": "Calculated by the harmonic theory of Allen and Feldman, in r²SCAN+rVV10 without spin, by our plane-wave PAW DFT code. That relaxed the cell's atoms again at its volume, to 0.003 eV/Å, and found its force constants by perturbation theory, at 300 eV and Γ. They were interpolated to 4×4×4 wavevectors, with the long-ranged forces of the Born charges. A mode's diffusivity sums its couplings to the others by the heat flux, and we gave that sum's delta function a Gaussian's standard deviation of 0.38 meV, which is four spacings of the lower half of the modes. The modes have Bose–Einstein statistics, and the structure is frozen at every temperature. Anharmonicity, the long free paths of sound waves, any electrons' heat and a film's interfaces are left out.", "known_error": "It usually reads low, and it failed its check on changes. For about 35 chalcogenide glasses and films at room temperature, it gave a median of about 0.75 of the measured value, and 0.6 to 1.15 for eight in ten. Most bulk selenides read about 0.7, as did Ge₂Sb₂Te₅, the best-measured film, while one laboratory's films and two Te-rich glasses mostly read high. It followed the changes among bulk Ge–Ga–Se glasses, but among like tellurides it did worse than assuming none. Other temperatures are unchecked, and many such glasses soften or crystallise below 600 K.", "at_300_k_w_per_m_k": 0.181, "along_x_y_and_z_at_300_k_w_per_m_k": [0.165, 0.181, 0.196], "by_temperature_w_per_m_k": {"100 K": 0.162, "150 K": 0.173, "200 K": 0.177, "250 K": 0.179, "300 K": 0.181, "400 K": 0.182, "500 K": 0.182, "600 K": 0.183}}, "dielectric_response": {"method": "Perturbation theory in r²SCAN+rVV10 by our DFT code, on one shifted k-point, with the ions' part from the harmonic modes at Γ. One soft mode can dominate that part in a cell.", "known_error": "These weren't checked against measurements, and defect levels in a quenched cell's gap can inflate them. In 99 chalcogenide cells the electronic constant was a median 6% above that of a method in VASP, and the static one 9%. In this cell, the program warned that the k-points may be too few for this response.", "electronic_dielectric_constant": 10.4, "static_dielectric_constant": 25.1, "mean_born_charges_e": {"Ge": 2.43, "Sb": 2.35, "Se": -1.97}}, "run_times": ["r²SCAN+rVV10 relaxation, perturbation theory with a field and Allen–Feldman sums in our DFT code (100 atoms): 996 s on 16 vCPUs (AMD EPYC)."]}